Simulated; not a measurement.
{"formula": "SrMnF6", "space_group": "P-31c", "property": "magnetocrystalline anisotropy and orbital moments", "method": {"name": "r²SCAN with spin–orbit coupling, in the projected form, by second variation, without the spins' canting", "program": "dft", "known_error": "On insulators with first-row d³ or high-spin d⁵ ions in our tests, it missed the measured anisotropy by up to 0.35 meV per magnetic atom. On eight of those in the DFT code, second variation missed by up to 0.13 meV, which was half of that crystal's measured value, and gave the wrong sign for one with a tiny anisotropy. r²SCAN has no unique form for spins that can tilt. On 60 random magnets with small cells, in the DFT code but with older PAW data and coarser k-meshes, the spin–orbit part in its multicollinear form, which we trust less, differed from the projected form's by a median of 21%, and had the other sign for 6."}, "notes": ["These values belong to the calculated collinear order, which may well not be the real one, and another order would have others.", "In the calculated order, spins are opposed in all of the Mn–Mn pairs at 4.91 Å and in none at 5.22 Å. The real crystal's pattern can be another.", "The anisotropy is for 0 K, and includes the dipolar energy. We haven't tested the orbital moments against measurements.", "The remaining notes are on the crystal's structure and ground state.", "In our tests on five chlorides and bromides, the gap in r²SCAN with a U was up to 1.5 eV too narrow. We have tested no fluoride, whose gap may be several eV too narrow.", "r²SCAN+U can choose the wrong magnetic order, or give one to a crystal that really has none."], "caution": "Some of these results are doubtful; see the notes after them.", "structure": {"cell": {"a": 5.219, "c": 9.823}, "sites": [["Sr", "2c", "1/3", "2/3", 0.25], ["Mn", "2b", 0, 0, 0], ["F", "12i", 0.0308, 0.2961, 0.6072]], "relaxed_in": "r²SCAN+U (U = 1.7 eV on Mn)", "starting_structure": "a calculated one from the Alexandria database"}, "values": {"anisotropy_constant_MJ_per_m3": -0.069, "anisotropy_energy_meV_per_magnetic_atom": -0.05, "easy_plane_at_right_angles_to": "c", "direction_is_clear_of_the_known_error": false, "orbital_moments_μB": {"spins along c": {"Mn": -0.017}, "spins along [1 −1 0]": {"Mn": -0.017}}}, "ground_state": {"method": "r²SCAN+U", "program": "dft", "energy_above_hull_meV_per_atom": 31, "magnetic_order": "antiferromagnetic", "kind_of_order_is_decided_in_this_method": false}, "notes_on_the_results": {"notes": ["Spin–orbit coupling is added to the collinear state by second variation. In r²SCAN the spin moments within atomic spheres are Mn ±2.44, F ±0.03 μB. This calculation leaves out the U, so its moments and gap differ from the ground state's. Without spin–orbit coupling, and on a rough k-mesh, the gap is about 3.8 eV.", "The spins come out lying in the plane at right angles to c. Along c they cost 0.050 meV per magnetic atom more, so K = −0.069 MJ/m³. K is less than semilocal functionals usually miss by in an insulator, so which direction is easier isn't settled.", "In meV per magnetic atom, the energy along [1 −1 0] less that along c is made of −0.0201 from spin–orbit coupling in second variation and −0.0295 from the dipolar fields between the atoms (without a sample's shape). Half the change in each element's spin–orbit energy is Sr −0.0001, Mn −0.0190, F −0.0012. That splits what two elements cause together equally between them, and would add up to the first part if second order were exact.", "Orbital moments are means over a site's atoms, projected on orthogonalised (Löwdin) atomic orbitals, in second variation, and positive where parallel to the atom's spin.", "The dipolar part is summed over the spin density of the run without spin–orbit coupling. It leaves out each atom's field on itself, taking an atom to be all the points that lie nearest to it. With touching spheres as the atoms, it would be −0.0303 meV per magnetic atom, in place of −0.0295.", "In its projected form, r²SCAN sees the spin density only along the direction that is being tested, so a tilt of the spins away from that direction has no exchange field. Symmetry lets the spins cant when they lie along some of these directions. The projected form leaves out the energy of that canting, which can exceed the whole anisotropy, and reverse its sign. Second variation in the multicollinear form, which includes canting but can also give an ion a false anisotropy, above all one of spin ½, would make the whole energy along [1 −1 0] less that along c −0.050 meV per magnetic atom, in place of −0.050.", "The finest k-mesh has 384 points, with a smearing of 0.05 eV. The directions are compared by their free energies at that smearing. The PAW data and the cutoff, of 627 eV, are the defaults of the DFT code.", "The remaining notes are on the crystal's structure and ground state.", "The crystal lies 31 meV per atom above another structure of this formula, one built by analogy with a form of SrCrF₆, in space group R-3m.", "The magnetic order is undecided, since the lowest states are too close to rank with confidence.", "The gap depends on the order: in r²SCAN+U and on the same k-points, another state, with a net moment of 3.0 μB per formula unit, has a gap that is 0.19 eV narrower."]}, "run_times": {"this_property": ["r²SCAN single point (16 atoms, 48 k-points, spin-polarised): 12 s on 4 vCPUs (Intel Xeon).", "NumPy and SciPy, dipolar sum over the spin density: 10 s on 4 vCPUs (Intel Xeon).", "r²SCAN single point with force-theorem magnetic anisotropy, continued from the converged state, 2 runs (16 atoms, 48 k-points, 384-point k-mesh for the non-self-consistent bands, spin-polarised): 88 s to 2.6 min each on 4 vCPUs (Intel Xeon).", "Together these used 18 vCPU-minutes."]}}